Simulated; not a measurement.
{"formula": "TeO2", "space_group": "P4_12_12", "property": "shifts of the vibrations at Γ with pressure", "method": {"name": "harmonic modes at Γ, from force constants by perturbation theory in r²SCAN, in cells with 2% less and more volume, with the shape and atoms relaxed", "program": "The DFT code, with our own scripts for the modes and their slopes", "known_error": "In our tests on 14 insulators without moments, half of 62 measured slopes, all under 10 cm⁻¹ per GPa, were met within 0.4, and nine in ten within 1.1."}, "notes": ["A Grüneisen parameter is −d ln ν/d ln V, and a slope is that times the frequency over the bulk modulus, both at zero pressure and 0 K.", "In our tests, two codes' Grüneisen parameters differed by up to 0.15 for lines above 170 cm⁻¹, and mostly by up to 0.4 for those from 90 to 150, and none under 90 was compared. For a line near 90 cm⁻¹ that pressure softens fast, they were −5.9 and −4.4.", "Polar modes are taken at their transverse frequencies.", "The values leave out spin–orbit coupling.", "The remaining notes are on the crystal's structure and ground state.", "The gap in r²SCAN is typically 20 to 30% too narrow, by our tests."], "structure": {"cell": {"a": 4.845, "c": 7.7}, "sites": [["Te", "4a", 0.0299, 0.0299, 0], ["O", "8b", 0.1392, 0.2618, 0.1841]], "relaxed_in": "r²SCAN", "starting_structure": "a measured one from the Crystallography Open Database"}, "values": {"highest_mode_slope_cm-1_per_GPa": -0.8, "highest_mode_gruneisen_parameter": -0.04, "least_gruneisen_parameter_of_modes_from_50_cm-1": -0.13, "modes": [{"frequency_cm-1": 57, "symmetry": "B1", "allowed_in": "Raman", "gruneisen_parameter": 1.6, "slope_cm-1_per_GPa": 2.3, "kinetic_energy_and_motion": "Te 53%, O 47%"}, {"frequency_cm-1": 148, "symmetry": "A1", "allowed_in": "Raman", "gruneisen_parameter": 0.8, "slope_cm-1_per_GPa": 2.9, "kinetic_energy_and_motion": "Te 73%, O 27%"}, {"frequency_cm-1": 229, "symmetry": "A1", "allowed_in": "Raman", "gruneisen_parameter": 0.75, "slope_cm-1_per_GPa": 4.3, "kinetic_energy_and_motion": "O 78%, Te 22%"}, {"frequency_cm-1": 331, "symmetry": "E", "allowed_in": "Raman and infrared", "gruneisen_parameter": 0.61, "slope_cm-1_per_GPa": 5.1, "kinetic_energy_and_motion": "O 95%"}, {"frequency_cm-1": 376, "symmetry": "A1", "allowed_in": "Raman", "gruneisen_parameter": 0.93, "slope_cm-1_per_GPa": 8.9, "kinetic_energy_and_motion": "O 100%"}, {"frequency_cm-1": 584, "symmetry": "A2", "allowed_in": "infrared", "gruneisen_parameter": -0.13, "slope_cm-1_per_GPa": -1.9, "kinetic_energy_and_motion": "O 88%; stretches Te–O"}, {"frequency_cm-1": 634, "symmetry": "E", "allowed_in": "Raman and infrared", "gruneisen_parameter": 0.08, "slope_cm-1_per_GPa": 1.3, "kinetic_energy_and_motion": "O 91%; stretches Te–O"}, {"frequency_cm-1": 642, "symmetry": "A1", "allowed_in": "Raman", "gruneisen_parameter": -0.04, "slope_cm-1_per_GPa": -0.6, "kinetic_energy_and_motion": "O 94%; stretches Te–O"}, {"frequency_cm-1": 761, "symmetry": "E", "allowed_in": "Raman and infrared", "gruneisen_parameter": -0.02, "slope_cm-1_per_GPa": -0.4, "kinetic_energy_and_motion": "O 92%; stretches Te–O"}, {"frequency_cm-1": 779, "symmetry": "B2", "allowed_in": "Raman", "gruneisen_parameter": -0.04, "slope_cm-1_per_GPa": -0.8, "kinetic_energy_and_motion": "O 95%; stretches Te–O"}], "other_modes_as_cm-1_and_gruneisen_parameter": [[79, 1.8], [116, 1.3], [129, 0.6], [155, 0.2], [173, 0.68], [178, 0.34], [212, 0.79], [213, 1.16], [260, 1.05], [285, 0.57], [295, 0.33], [315, 0.2], [327, 0.78], [400, 0.76], [587, -0.04]], "bulk_modulus_GPa": 40, "percent_change_of_axes_for_1_percent_of_volume": {"a": 0.34, "c": 0.31}}, "measured": ["The measured highest Raman-active phonon that isn't an LO mode is 786 cm⁻¹, at 85 K, by Raman scattering, on a single crystal (quoted by Ceriotti et al., arXiv:0803.4056, 2008).", "A measured frequency includes anharmonicity, which a harmonic one leaves out, and a mode that the measurement doesn't see can lie higher.", "Measured: bulk modulus 44.4 GPa (paratellurite, powder, isothermal, diamond anvil cell XRD).", "Measured: bulk modulus 46 GPa.", "Measured: bulk modulus 44.45 GPa (tetragonal, 293 K, isothermal, Hill average from single-crystal constants, ultrasonic pulse)."], "ground_state": {"method": "r²SCAN", "program": "dft", "energy_above_hull_meV_per_atom": 0, "magnetic_order": "none"}, "notes_on_the_results": {"notes": ["A separate calculation of its harmonic spectrum, by frozen waves, found no imaginary mode at its own wavevectors."]}, "run_times": {"this_property": ["r²SCAN relaxation in a fixed cell, 5 runs (12 atoms, 216 k-points): from 9 s (1 step) to 22 s (2 steps) on 16 vCPUs, summing to 69 s.", "r²SCAN DFPT Γ-point phonons with their ground state, 3 runs (12 atoms, 75 k-points): 55 s to 2.0 min each on 16 vCPUs, summing to 3.9 min.", "Together these used 81 vCPU-minutes."]}}